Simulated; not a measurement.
{"formula": "Mg3RhIn4", "space_group": "I4/mmm", "property": "plasma frequency and Fermi velocity", "method": {"name": "r²SCAN", "program": "The DFT code and BoltzTraP2 26.3.1", "known_error": "In our tests on 28 metals, its plasma frequencies missed the measured ones by 13% in the median and were mostly too high, most of all in the magnets Fe and FeSn, at 1.7 and 2.6 times the measured."}, "notes": ["BoltzTraP2 interpolated the bands from 2044 irreducible k-points. The sums over the Fermi surface are at 300 K, without spin–orbit coupling. The plasma frequency is Drude's, unscreened. All electrons are taken to have one mean free path λ, which isn't calculated. Correlations that make electrons heavier are left out."], "structure": {"cell": {"a": 4.33, "c": 17.362}, "sites": [["Mg", "2a", 0, 0, 0], ["Mg", "4e", 0, 0, 0.2462], ["Rh", "2b", 0, 0, 0.5], ["In", "8g", 0, 0.5, 0.1162]], "relaxed_in": "r²SCAN", "starting_structure": "a calculated one from the Alexandria database"}, "values": {"plasma_frequency_eV": 6.09, "rms_fermi_velocity_1e5_m_per_s": 8.73, "resistivity_times_mean_free_path_1e-16_ohm_m2": 12.4, "lowest_plasma_frequency_eV": 4.36, "highest_plasma_frequency_eV": 6.78, "resistivity_times_mean_free_path_along_best_axis_1e-16_ohm_m2": 10.4, "resistivity_times_mean_free_path_along_worst_axis_1e-16_ohm_m2": 20.4}, "ground_state": {"method": "r²SCAN", "program": "dft", "energy_above_hull_meV_per_atom": 97, "magnetic_order": "none"}, "notes_on_the_results": {"notes": ["The plasma frequency is 6.78 eV in the ab plane and 4.36 along c, with a root mean square of 6.09. On their own k-mesh, these sums have 0.38 states per eV and atom at the Fermi level.", "The resistivity times λ is 10.4 × 10⁻¹⁶ Ω m² in the ab plane and 20.4 along c, with a harmonic mean of 12.4."]}, "run_times": {"this_property": ["r²SCAN single point with band energies (8 atoms, 400 k-points, bands at 60 k-points): 10 s on 4 vCPUs (AMD EPYC).", "r²SCAN single point with band energies, 8 runs (8 atoms, 400 k-points): from 9 s (bands at 320 k-points) to 30 s (bands at 2,044 k-points) on 16 vCPUs (Intel Xeon), summing to 2.3 min.", "BoltzTraP2, band interpolation and Boltzmann transport, 5 runs (8 atoms): from 10 s (6 bands, 60 irreducible k-points) to 50 s (7 bands, 2,044 irreducible k-points) on 4 vCPUs (AMD EPYC), summing to 1.9 min.", "Together these used 44 vCPU-minutes."]}}